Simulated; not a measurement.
{"formula": "MnGa2Se4", "space_group": "P-42m", "property": "electric field gradients and quadrupole couplings", "method": {"name": "r²SCAN+rVV10", "program": "dft", "known_error": "In our tests on 74 crystals, none a known magnet or with a U, 83 quadrupole couplings lay typically 10% from the measured ones, but small ones can be far off, and in four salts with nearly degenerate d orbitals Fe's Mössbauer splittings were mostly 1.6 to 3 times too large."}, "notes": ["The gradients are for atoms at rest. Vzz is the tensor's principal value of largest size. A coupling is the size of eQVzz/h, for the isotope's tabulated quadrupole moment Q (Stone, IAEA, INDC(NDS)-0833, 2021).", "The gradients are those of the magnetic state, whose order, uneven filling of the orbitals or slight distortion can give a site a gradient or an asymmetry that the structure's symmetry forbids. Where it makes a site's atoms differ, the largest is given. An NQR line leaves out the hyperfine field of that order, which would split it.", "The remaining notes are on the crystal's structure and ground state.", "Without a U, the gap in r²SCAN+rVV10 of a compound with moments on an open d shell can be several times too narrow.", "r²SCAN+rVV10 can choose the wrong magnetic order, or give one to a crystal that really has none."], "caution": "The crystal's structure or ground state is in some doubt; see the notes after the results.", "structure": {"cell": {"a": 5.443, "c": 5.796}, "sites": [["Mn", "1a", 0, 0, 0], ["Ga", "2f", 0.5, 0, 0.5], ["Se", "4n", 0.2687, 0.2687, 0.2469]], "relaxed_in": "r²SCAN+rVV10", "starting_structure": "a calculated one from the Alexandria database"}, "values": {"sites": {"Mn": {"Vzz_1e21_V_per_m2": -1.79, "asymmetry": 0.0, "isotope": "55Mn", "quadrupole_coupling_size_MHz": 14.3, "highest_NQR_line_MHz": 4.28}, "Ga": {"Vzz_1e21_V_per_m2": -0.66, "asymmetry": 0.58, "Vzz_axis": "at right angles to c", "isotope": "69Ga", "quadrupole_coupling_size_MHz": 2.74, "highest_NQR_line_MHz": 1.45}, "Se": {"Vzz_1e21_V_per_m2": -22.8, "asymmetry": 0.6}}}, "ground_state": {"method": "r²SCAN+rVV10", "program": "dft", "energy_above_hull_meV_per_atom": 11, "magnetic_order": "antiferromagnetic"}, "notes_on_the_results": {"notes": ["By Löwdin's projections, Ga's p orbital along the axis of Vzz holds 0.57 electrons, and the two across it 0.58 each on average. These counts move charge from anions to cations, so they compare only between sites with like neighbours, and to about 0.03 electron. In our tests an imbalance of under 0.2 electron followed the gradient poorly.", "The remaining notes are on the crystal's structure and ground state.", "The crystal lies 11 meV per atom above another structure of this formula, a measured one (COD 7222755) in space group I-4."]}, "run_times": {"this_property": ["r²SCAN+rVV10 single point with electric field gradients (14 atoms, 128 k-points, spin-polarised): 22 s on 16 vCPUs (AMD EPYC).", "r²SCAN+rVV10 single point (14 atoms, 128 k-points, spin-polarised): 25 s on 16 vCPUs (AMD EPYC).", "Together these used 13 vCPU-minutes."]}}